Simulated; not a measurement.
{"formula": "Nb2AuAl3", "space_group": "P6_3/mmc", "property": "Bader charges", "method": {"name": "r²SCAN, with Bader's analysis of the density", "program": "our DFT code", "known_error": "In our tests on over 100 crystals, our DFT code's and VASP's mean charges of an element differed by 0.01 e in the median, and by about 0.3 e at most, in perchlorates, where our DFT code's match a calculation with all the electrons."}, "notes": ["A Bader charge is not an oxidation state: in a salt it's usually smaller, and in an alloy it also counts how the atoms share the space.", "Our own script averages the atoms' charges, and gives any maximum of the density on a bond between two like atoms of a non-metal or metalloid to those atoms.", "Electrons between the atoms, as in an electride, count as an atom's unless the density has a maximum there.", "The values leave out spin–orbit coupling."], "caution": "Some of these results are doubtful; see the notes after them.", "values": {"mean_charges_e": {"Nb": 0.52, "Au": -3.19, "Al": null}, "mean_basin_volumes_Å3": {"Nb": 17.5, "Au": 28.0, "Al": 9.8}, "electrons_outside_the_atoms_per_formula_unit": null}, "structure": {"cell": {"a": 5.213, "c": 8.15}, "sites": [["Nb", "4f", "1/3", "2/3", 0.0732], ["Au", "2a", 0, 0, 0], ["Al", "6h", 0.8276, 0.6552, 0.25]], "relaxed_in": "r²SCAN", "starting_structure": "a calculated one from the Open Quantum Materials Database"}, "ground_state": {"method": "r²SCAN", "program": "our DFT code", "energy_above_hull_meV_per_atom": 0, "magnetic_order": "none"}, "notes_on_the_results": {"notes": ["The density has maxima away from the nuclei, whose 0.86 electrons per formula unit belong to no atom.", "Some are so faint that a small change of the density could remove them. Al has +1.00 e with them and about +0.72 without, so its charge is not settled.", "The basins leave out 4% of the cell, where the density is under 0.001 electrons per bohr³ or belongs to no atom."]}, "run_times": {"this_property": ["Our DFT code, r²SCAN single point with Bader charges (12 atoms, 600 k-points): 55 s on 4 vCPUs (AMD EPYC)."]}}